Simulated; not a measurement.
{"formula": "FeRhSbO6", "space_group": "P-31c", "property": "band gap", "method": {"name": "HSE06, without phonons or spin–orbit coupling", "program": "dft", "known_error": "In our tests on 44 magnetic insulators of 3d metals, HSE06 missed the measured gap, mostly an edge of absorption, by 0.7 eV on average, and was usually too wide."}, "notes": ["Those differ slightly, which adds to the error of any difference between the runs, and can by itself fail a check.", "The least direct gap is taken within one spin.", "HSE06 with spin–orbit coupling isn't set up here for magnets.", "Spin–orbit coupling, which is left out, may change this gap.", "An atomic sphere holds only a third to three quarters of a 4d or 5d ion's spin.", "The remaining notes are on the crystal's structure and ground state.", "The magnetic orders were compared without spin–orbit coupling, which is strong on Rh, and can change which is lowest.", "r²SCAN+U can choose the wrong magnetic order, or give one to a crystal that really has none."], "caution": "Some of these results are doubtful; see the notes after them.", "structure": {"cell": {"a": 5.103, "c": 8.679}, "sites": [["Fe", "2b", 0, 0, 0], ["Rh", "2c", "1/3", "2/3", 0.25], ["Sb", "2d", "2/3", "1/3", 0.25], ["O", "12i", 0.0007, 0.3399, 0.1282]], "relaxed_in": "r²SCAN+U (U = 2.5 eV on Fe)", "starting_structure": "a calculated one from the Alexandria database"}, "values": {"band_gap_eV": 0.76, "gap_type": "indirect", "valence_top_at": "M", "conduction_bottom_at": "A", "least_direct_gap_eV": 1.04, "least_direct_gap_at": "A", "band_gap_with_spin_orbit_eV": null, "sizes_of_the_largest_moments_within_atomic_spheres_μB": {"Fe": 4.12, "Rh": 0.57, "O": 0.12}}, "ground_state": {"method": "r²SCAN+U", "program": "dft", "energy_above_hull_meV_per_atom": 120, "band_gap_eV": 0.0, "band_gap_with_spin_orbit_eV": 0.0, "magnetic_order": "ferrimagnetic", "kind_of_order_is_decided_in_this_method": false}, "notes_on_the_results": {"notes": ["Both edges belong to the minority spin.", "HSE06 can hold up moments and open a false gap in a compound of a 4d or 5d metal that is really a metal, as many ruthenates and molybdates are.", "The structure was relaxed as a metal's, since r²SCAN+U leaves it no gap.", "The remaining notes are on the crystal's structure and ground state.", "The magnetic order is undecided, since the lowest states are too close to rank with confidence.", "The Rh ions lie on a symmetry axis and, by a rough count from the net moment, may have their d level partly filled, and no run started from a Jahn–Teller distortion that alternates from ion to ion. So r²SCAN+U could have missed a gap that needs such a distortion, or an order of the orbitals or charges.", "The crystal comes out as a metal with its U, which suits insulators: a U favours moments, and an order of charges or orbitals that would open a gap can be missed."]}, "run_times": {"this_property": ["HSE06 single point with band energies, 4 runs (18 atoms, 75 k-points, spin-polarised): from 75 s (bands at 6 k-points) to 90 s (bands at 7 k-points) on 16 vCPUs (AMD EPYC), summing to 5.4 min.", "PBEsol+U single point, 6 runs (18 atoms, 18 k-points, spin-polarised): 5 to 18 s each on 4 vCPUs (AMD EPYC), summing to 68 s.", "PBEsol+U search for the lowest filling of the orbitals (18 atoms, 18 k-points, spin-polarised, light settings): 15 s on 4 vCPUs (AMD EPYC).", "HSE06 single point with band energies (18 atoms, 75 k-points, bands at 6 k-points, spin-polarised): 7.9 min on 16 vCPUs (AMD EPYC).", "Together these used 3.6 vCPU-hours."]}}